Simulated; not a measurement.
{"formula": "HgCd3S4", "space_group": "P-43m", "property": "point defect", "of": {"defect": "interstitial S"}, "method": {"name": "HSE06 supercell at one k-point, with the atoms held where r²SCAN+rVV10 left them after a search in PBEsol, and corrected for its size", "program": "VASP 6.6.1, with our DFT code for the band gap and the permittivities, and pydefect 0.10.1 for the correction", "known_error": "This sort of defect wasn't checked systematically, but donors' levels deeper than 0.1 eV were 0.3 eV from measured ones on average, and anion vacancies' 0.5 eV."}, "notes": ["Charges from +4 to −2 were calculated, in a supercell of 48 atoms whose images lie 10.2 Å apart. There, at one mean-value k-point, away from Γ, VASP relaxed 25 defect structures with PBEsol, and then, with r²SCAN+rVV10, the best at each charge that the defect held. A relaxation stops, often at its first step in the second functional, once it is predicted to gain under 4 meV more in the first or 8 meV in the second, and that gain is counted. One that runs out of steps may have up to 50 meV left. The size correction (after Kumagai and Oba) uses a static permittivity of 11.4.", "VASP then ran HSE06 on four of the defect's structures and on the perfect cell, with the atoms held. Those are the states that were stable in r²SCAN or might become so, and the hybrid hasn't tested any other charge. The valence-band top is the perfect cell's highest level, moved by r²SCAN's step from its k-point to the true top, and the gap of 1.7 eV is HSE06's by our DFT code. These values leave out spin–orbit coupling, which hardly changes the ground state's gap.", "Each charge's spin was chosen at a k-point that splits degenerate levels, and in PBEsol unless another came close there, so a higher one may be the true one. Only its likeliest places were calculated, so a lower one may have been missed. Only the nearest neighbours are listed, so longer bonds may be left out.", "The remaining notes are on the crystal's structure and ground state.", "Without spin–orbit coupling, a narrow gap in r²SCAN+rVV10 of a compound of Sb, Te, Hg or Tl can be too wide as well as too narrow."], "caution": "Some of these results are doubtful; see the notes after them.", "structure": {"cell": {"a": 5.861}, "sites": [["Hg", "1a", 0, 0, 0], ["Cd", "3c", 0, 0.5, 0.5], ["S", "4e", 0.2518, 0.2518, 0.2518]], "relaxed_in": "r²SCAN+rVV10", "starting_structure": "a calculated one from the Alexandria database"}, "values": {"host_band_gap_eV": 1.66, "stable_charges": [2, 1, 0], "transition_levels": [{"charges": "+2/+1", "above_valence_band_eV": 0.46, "below_conduction_band_eV": 1.2}, {"charges": "+1/0", "above_valence_band_eV": 0.6, "below_conduction_band_eV": 1.06}]}, "ground_state": {"method": "r²SCAN+rVV10", "program": "our DFT code", "energy_above_hull_meV_per_atom": 15, "magnetic_order": "none"}, "notes_on_the_results": {"notes": ["As the Fermi level rises through the gap, the defect's charge goes from +2 to +1, then 0. (+2/+1) lies 0.46 eV above the valence-band top and 1.20 eV below the conduction-band bottom. (+1/0) lies 0.60 eV above the valence-band top and 1.06 eV below the conduction-band bottom. No negative state was found to be stable in the gap.", "Counting from the valence-band top, the study from r²SCAN+rVV10's energies, in the same gap, has (+2/+1) at 0.23 eV; (+1/0) at 0.60 eV.", "At a charge of 0, it has 1 S at 2.08 Å and 1 Cd at 2.50 Å, and one S atom has moved 1.1 Å away from it. At a charge of +1, with one unpaired electron and 77% of the atoms' spin on two S, it has 1 S at 1.99 Å, and one S atom has moved 0.9 Å away from it. At a charge of +2, it has 2 S at 2.09 Å, and one Hg atom has moved 0.8 Å away from it.", "The charge +1 is stable by only 0.07 eV, which is within this method's error, so it may not be stable at all."]}, "run_times": {"this_property": ["Our DFT code, r²SCAN single point, 2 runs (8 atoms): 5 s (54 k-points) and 10 s (256 k-points) on 4 vCPUs (AMD EPYC).", "Our DFT code, r²SCAN single point with band energies, 3 runs (8 atoms): from 6 s (5×5×5 k-mesh, bands at 4 k-points) to 8 s (54 k-points, bands at 19 k-points) on 4 vCPUs (AMD EPYC), summing to 21 s.", "Our DFT code, HSE06 single point (8 atoms, 5×5×5 k-mesh): 24 s on 16 vCPUs (AMD EPYC).", "Our DFT code, r²SCAN DFPT Γ-point phonons, permittivity and Born charges with their ground state (8 atoms, 108 k-points, 500-point k-mesh for the density and further k-points of its own for the field's response): 48 s on 16 vCPUs (AMD EPYC).", "pydefect, finite-size charge corrections, 30 runs: 2 to 3 s each on 4 vCPUs, summing to 65 s.", "Its runs, timed or not, include those on the perfect crystal, and the semilocal search for the defect's structures."]}}